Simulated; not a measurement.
{"formula": "CaReBr6", "space_group": "R-3", "property": "Bader charges", "method": {"name": "r²SCAN+rVV10, with Bader's analysis of the density", "program": "our DFT code", "known_error": "In our tests on over 100 crystals, our DFT code's and VASP's mean charges of an element differed by 0.01 e in the median, and by about 0.3 e at most, in perchlorates, where our DFT code's match a calculation with all the electrons."}, "notes": ["A Bader charge is not an oxidation state: in a salt it's usually smaller, and in an alloy it also counts how the atoms share the space.", "Our own script averages the atoms' charges, and gives any maximum of the density on a bond between two like atoms of a non-metal or metalloid to those atoms.", "The values leave out spin–orbit coupling.", "The remaining notes are on the crystal's structure and ground state.", "Without a U, the gap in r²SCAN+rVV10 of a compound with moments on an open d shell can be several times too narrow.", "With spin–orbit coupling a gap in r²SCAN+rVV10 is usually too narrow, so it needn't be nearer the real one than the gap without.", "The magnetic orders were compared without spin–orbit coupling, which is strong on Re, and can change which is lowest.", "r²SCAN+rVV10 can choose the wrong magnetic order, or give one to a crystal that really has none."], "values": {"mean_charges_e": {"Ca": 1.57, "Re": 1.51, "Br": -0.51}, "mean_basin_volumes_Å3": {"Ca": 14.1, "Re": 15.0, "Br": 33.9}}, "structure": {"cell": {"a": 6.622, "c": 18.353}, "sites": [["Ca", "3a", 0, 0, 0], ["Re", "3b", 0, 0, 0.5], ["Br", "18f", 0.0254, 0.3241, 0.4218]], "relaxed_in": "r²SCAN+rVV10", "starting_structure": "a calculated one from the Alexandria database"}, "ground_state": {"method": "r²SCAN+rVV10", "program": "our DFT code", "energy_above_hull_meV_per_atom": 38, "magnetic_order": "antiferromagnetic"}, "run_times": {"this_property": ["Our DFT code, r²SCAN+rVV10 single point with Bader charges (16 atoms, 100 k-points, spin-polarised): 67 s on 16 vCPUs (Intel Xeon)."]}}